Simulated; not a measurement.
{"formula": "Sr3Ca5Mn8O21", "space_group": "P1", "property": "magnetic ground state among collinear orders", "method": {"name": "r²SCAN+U (U = 1.7 eV on Mn)", "program": "dft", "known_error": "On oxides and halides with a U in our tests, it told rightly whether a magnet has a net moment or is an antiferromagnet in 158 of 184, missed measured ordered moments by 0.3 μB on average, and gave an order to 10 of 11 that really have none. Its competing phases and elements may have used any of our builds. Put on one zero, their energies agreed within 0.13 meV per atom in nine of ten, but about one magnetic run in fifty ended in another state."}, "notes": ["The moments are spins alone, and a site's is that within a sphere whose radius is about 0.4 of its atom's shortest bond.", "A label such as Mn1 counts that element's sites, in the structure's order.", "The polarisation is averaged over about 0.1 eV."], "caution": "Some of these results are doubtful; see the notes after them.", "structure": {"cell": {"a": 7.583, "b": 7.567, "c": 7.777, "alpha": 89.74, "beta": 87.43, "gamma": 90.68}, "sites": [["Sr", "1a", 0, 0, 0], ["Sr", "1a", 0.0157, 0.0058, 0.5099], ["Sr", "1a", 0.5213, 0.9898, 0.5066], ["Ca", "1a", 0.0156, 0.5218, 0.0108], ["Ca", "1a", 0.0124, 0.5066, 0.506], ["Ca", "1a", 0.5186, -0.0349, 0.0179], ["Ca", "1a", 0.5279, 0.4971, -0.0019], ["Ca", "1a", 0.5347, 0.5085, 0.4883], ["Mn", "1a", 0.2586, 0.7442, 0.764], ["Mn", "1a", 0.2683, 0.2577, 0.2692], ["Mn", "1a", 0.2753, 0.7433, 0.2578], ["Mn", "1a", 0.2899, 0.251, 0.7512], ["Mn", "1a", 0.7456, 0.2515, 0.7624], ["Mn", "1a", 0.759, 0.7476, 0.2519], ["Mn", "1a", 0.7637, 0.7463, 0.7544], ["Mn", "1a", 0.7761, 0.2574, 0.2501], ["O", "1a", 0.0109, 0.7051, 0.7459], ["O", "1a", 0.0242, 0.2098, 0.2451], ["O", "1a", 0.2276, 0.2893, 0.5277], ["O", "1a", 0.2722, 0.4857, 0.8214], ["O", "1a", 0.2145, 0.5037, 0.2339], ["O", "1a", 0.231, 0.7741, 0.0221], ["O", "1a", 0.268, 0.722, 0.5039], ["O", "1a", 0.2251, 0.0089, 0.7466], ["O", "1a", 0.2988, 0.0008, 0.2699], ["O", "1a", 0.4939, 0.217, 0.865], ["O", "1a", 0.5086, 0.7757, 0.7745], ["O", "1a", 0.5162, 0.7042, 0.2422], ["O", "1a", 0.5206, 0.3027, 0.2537], ["O", "1a", 0.7917, 0.0012, 0.7682], ["O", "1a", 0.7397, -0.0002, 0.2307], ["O", "1a", 0.7581, 0.2406, 0.5117], ["O", "1a", 0.7707, 0.7643, 0.4964], ["O", "1a", 0.7797, 0.7297, 0.0077], ["O", "1a", 0.7172, 0.4995, 0.7312], ["O", "1a", 0.8173, 0.2871, -0.0082], ["O", "1a", 0.8246, 0.5092, 0.2749]], "relaxed_in": "r²SCAN+U (U = 1.7 eV on Mn)", "starting_structure": "a calculated one from the Materials Project"}, "values": {"magnetic_order": "ferromagnetic", "kind_of_order_is_decided_in_this_method": false, "net_moment_μB_per_formula_unit": 30.0, "magnetisation_T": 0.78, "site_moments_μB": {"Mn1": 3.19, "Mn2": 3.3, "Mn3": 3.05, "Mn4": 3.13, "Mn5": 3.3, "Mn6": 3.13, "Mn7": 3.03, "Mn8": 3.12, "O3": 0.1, "O5": -0.03, "O10": 0.1}, "spin_polarisation_at_fermi_level_percent": 100, "whole_band_gap_of_the_insulating_spin_eV": 2.63, "list_of_orders": [{"order": "parallel spins", "energy_meV_per_magnetic_atom": 0}, {"order": "spins opposed in none of the Mn4–Mn5 pairs at 3.46 Å, none of the Mn3–Mn6 pairs at 3.67 Å, all of the Mn2–Mn3 pairs at 3.67 Å, none of the Mn6–Mn8 pairs at 3.71 Å, all of the Mn2–Mn8 pairs at 3.74 Å and none of the Mn5–Mn7 pairs at 3.83 Å", "energy_meV_per_magnetic_atom": 2.5}, {"order": "spins opposed in none of the Mn4–Mn5 pairs at 3.46 Å, none of the Mn3–Mn6 pairs at 3.67 Å, none of the Mn2–Mn3 pairs at 3.67 Å, none of the Mn6–Mn8 pairs at 3.71 Å, none of the Mn2–Mn8 pairs at 3.74 Å and all of the Mn5–Mn7 pairs at 3.83 Å", "energy_meV_per_magnetic_atom": 10.1}, {"order": "spins opposed in all of the Mn4–Mn5 pairs at 3.46 Å, all of the Mn3–Mn6 pairs at 3.67 Å, all of the Mn2–Mn3 pairs at 3.67 Å, all of the Mn6–Mn8 pairs at 3.71 Å, all of the Mn2–Mn8 pairs at 3.74 Å and all of the Mn5–Mn7 pairs at 3.83 Å", "energy_meV_per_magnetic_atom": 109}]}, "ground_state": {"method": "r²SCAN+U", "program": "dft", "energy_above_hull_meV_per_atom": 95}, "notes_on_the_results": {"notes": ["By their coarse meshes of k-points, the list's energies can be several meV off.", "The crystal's relaxation moved far from the starting structure.", "The magnetic order is undecided, since the lowest states are too close to rank with confidence. The values are for one of them. The pairs that O bridges at over 140° are Mn–O–Mn at 3.67 to 3.98 Å (149 to 174°).", "This is the lowest state found from 48 collinear starts. The list's distances and energies, per Mn, are from rougher runs with fewer k-points, on the structure relaxed from parallel spins. The list leaves out further states, from +12.7 up.", "The electrons with a U may settle in several states, and this is the lowest that a search found in this cell.", "It is a half-metal, with its gap in the minority spin.", "The crystal comes out as a metal with its U, which suits insulators: a U favours moments, and an order of charges or orbitals that would open a gap can be missed."]}}